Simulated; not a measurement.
{"material": "amorphous Ge₃₇Se₅₇Te₆", "family": "selector and phase-change alloys", "design": {"base": "Se", "second": "Ge", "second_percent": 37, "third": "Te", "third_percent": 6, "fourth": null, "fourth_percent": 0}, "nominal_atomic_percent": {"Ge": 37.0, "Se": 57.0, "Te": 6.0}, "method": "One cell of this glass, which learned potentials quenched from the melt and DFT then relaxed. One cell's values scatter about the glass's. The melts were cooled under a load, which was chosen to bring six trial glasses near their measured densities. So fast a quench leaves more disorder than a real glass has, and the composition may really crystallise or unmix. VASP then calculated the cells in r²SCAN+rVV10 at one k-point, without spin. A cell counts as relaxed if no force is over 0.15 eV/Å. A learned potential proposes how the ions follow a strain or a field, and directions in which it slides are pinned. That can leave one cell's modulus a fifth too high. The moduli are Voigt's averages, an upper bound. Neighbours are counted within 0.4 Å of the sum of their covalent radii but not across four-membered rings, and their means are over the atoms. The mean bond length averages each kind of bond's median. The formation energy is from the elements' crystals and molecules, whose runs had their own cutoff and k-meshes, with no correction. The electrons' responses are plain r²SCAN's. The spectrum is of independent electrons on a finer mesh, with the empty bands raised by HSE06's shift. Tauc's line is fitted where α is 100,000 to 400,000 per cm. The index is at 1550 nm, from that spectrum alone. The index leaves out the defects' absorption, below the Tauc gap or under 0.25 eV in r²SCAN. A nearly gapless cell's index can be a fifth from the others'.", "check_against_measurements": {"summary": "Against measurements on chalcogenide films and glasses, this method's mean error, and its root-mean-square error in a change, were: density 3% low and 4% (32 cases, and 1 with no value); Young's modulus 14% low and 20% (32 cases); index 7% high and 11% (18 cases); dielectric constant κ 4% high and 24% (8 cases, and 2 with no value); Tauc gap 22% low and 29% (27 cases). Over amorphous materials of all sorts, they were 1% high and 2% for 50 bond lengths, and 1% high and 13% for 53 coordination numbers. Between like materials the Tauc gap did no better than predicting no change. There were too few cases to judge dielectric constant κ. No formation energy or thermal conductivity was compared.", "properties": {"density": {"bar": "met", "least_change_taken_as_resolved": "10%"}, "Young's modulus": {"bar": "missed, with an error in a change of 20%, against a bar of 13% and 44% for predicting no change", "least_change_taken_as_resolved": "22%"}, "refractive index": {"bar": "missed, with an error in a change of 11%, against a bar of 3.5% and 22% for predicting no change", "least_change_taken_as_resolved": "13%"}, "mean bond length": {"bar": "missed, with an error in a change of 2.7% among films, against a bar of 2% and 22% for predicting no change", "least_change_taken_as_resolved": "4%"}, "mean coordination number": {"bar": "missed, with an error in a change of 13% (15% among films), against a bar of 10% and 69% for predicting no change", "least_change_taken_as_resolved": "17%"}}, "failed": {"Tauc gap, between like materials": "an error in a change of 29%, against a bar of 9% and 24% for predicting no change"}}, "atoms_in_the_cell": {"Ge": 37, "Se": 57, "Te": 6}, "density_g_per_cm3": 4.457, "youngs_modulus_gpa": 21.065, "mean_coordination": 2.7, "mean_bond_length_angstrom": 2.414, "formation_energy_ev_per_atom": -0.172, "static_dielectric_constant": 11.018, "refractive_index": 2.722, "tauc_gap_ev": 1.254, "bulk_modulus_gpa": 14.835, "shear_modulus_gpa": 8.337, "electronic_dielectric_constant": 7.119, "hse06_gap_between_levels_at_gamma_ev": 1.391, "failures": [], "structure_from_the_learned_potential": {"cubic_cell_side_angstrom": 14.262, "positions_angstrom": {"Ge": [[5.596, 3.189, 14.02], [5.841, 11.096, 9.119], [6.818, 12.143, 13.395], [8.58, 8.604, 3.075], [8.655, 1.536, 13.672], [0.462, 11.804, 3.164], [3.134, 14.253, 2.012], [13.045, 4.354, 10.848], [12.842, 11.868, 6.432], [3.382, 6.391, 7.539], [6.078, 7.309, 2.261], [7.542, 5.48, 5.133], [1.155, 6.224, 4.723], [3.334, 0.534, 5.895], [6.418, 6.121, 7.378], [14.131, 6.068, 8.403], [0.24, 9.571, 4.242], [9.238, 2.779, 6.628], [11.908, 12.005, 10.419], [13.223, 3.763, 2.884], [2.439, 0.562, 9.93], [4.368, 1.273, 12.938], [13.658, 1.346, 8.562], [9.115, 10.904, 9.813], [5.999, 13.663, 6.756], [11.424, 4.003, 14.029], [9.58, 3.703, 11.129], [9.658, 13.441, 5.369], [7.217, 13.208, 2.187], [4.109, 5.91, 13.811], [12.477, 0.899, 3.84], [2.997, 12.009, 12.236], [13.442, 7.061, 0.95], [1.984, 8.601, 12.398], [13.455, 10.034, 12.974], [8.937, 4.72, 9.028], [11.687, 10.089, 1.753]], "Se": [[1.94, 1.436, 7.713], [2.674, 11.914, 2.413], [8.381, 3.282, 4.518], [0.842, 5.218, 2.53], [0.297, 1.031, 10.884], [8.046, 6.882, 8.971], [7.419, 12.659, 5.093], [13.609, 4.512, 13.204], [9.802, 5.266, 12.888], [10.359, 0.71, 7.022], [2.197, 8.285, 4.081], [2.245, 6.245, 12.367], [12.649, 8.364, 3.173], [0.957, 9.372, 0.232], [5.808, 5.313, 3.492], [6.593, 13.516, 8.982], [11.221, 9.772, 10.007], [4.974, 7.974, 6.831], [11.529, 8.884, 13.929], [14.07, 9.847, 6.518], [0.092, 9.102, 11.022], [7.918, 10.18, 7.972], [1.654, 7.651, 8.57], [3.803, 4.092, 1.04], [5.382, 0.637, 2.11], [10.605, 11.356, 6.032], [13.564, 1.665, 1.797], [10.952, 1.674, 14.218], [7.5, 2.989, 8.246], [3.909, 9.698, 11.705], [4.324, 7.902, 0.799], [10.316, 0.045, 3.243], [8.17, 7.323, 1.121], [14.088, 13.407, 4.952], [11.396, 5.047, 1.939], [11.587, 2.486, 10.682], [0.634, 4.021, 9.395], [3.967, 12.529, 6.131], [9.859, 13.139, 10.106], [13.001, 12.088, 1.55], [6.035, 11.254, 1.121], [12.267, 6.399, 9.901], [2.863, 12.526, 9.812], [12.885, 12.311, 12.587], [7.956, 1.993, 11.467], [4.786, 4.862, 8.634], [10.695, 4.453, 7.461], [7.599, 2.88, 1.029], [2.647, 4.849, 5.872], [9.569, 10.716, 2.518], [3.984, 2.165, 10.762], [5.399, 1.614, 6.165], [5.32, 13.442, 12.096], [8.773, 13.4, 13.994], [6.358, 9.147, 3.736], [5.912, 5.048, 12.542], [12.716, 2.979, 5.068]], "Te": [[2.065, 0.818, 14.032], [13.129, 6.213, 5.96], [9.559, 7.177, 5.002], [2.039, 1.485, 3.86], [13.752, 12.752, 8.691], [7.285, 10.248, 11.593]]}}, "structure_relaxed_by_dft": {"cubic_cell_side_angstrom": 14.364, "positions_angstrom": {"Ge": [[5.62, 3.235, 14.154], [5.849, 11.285, 9.173], [7.019, 12.273, 13.371], [8.624, 8.924, 3.086], [8.774, 1.581, 13.775], [0.583, 11.876, 3.492], [3.225, 14.167, 2.157], [13.134, 4.316, 10.863], [13.046, 11.867, 6.538], [3.423, 6.449, 7.616], [6.104, 7.505, 2.3], [7.596, 5.698, 5.178], [1.132, 6.2, 4.853], [3.373, 0.398, 6.031], [6.497, 6.282, 7.436], [14.273, 6.106, 8.504], [0.068, 9.569, 4.251], [9.291, 2.948, 6.645], [11.909, 11.903, 10.452], [13.312, 3.771, 2.947], [2.375, 0.549, 10.214], [4.448, 1.257, 13.166], [13.797, 0.911, 8.555], [9.14, 10.986, 9.567], [6.169, 13.755, 6.785], [11.583, 4.029, 14.105], [9.623, 3.734, 11.19], [9.71, 13.818, 5.153], [7.33, 13.135, 2.144], [4.051, 5.966, 13.98], [12.585, 0.661, 3.733], [3.345, 12.127, 12.684], [13.591, 7.135, 0.824], [2.013, 8.797, 12.505], [13.374, 9.758, 12.952], [8.963, 4.84, 9.13], [11.817, 10.532, 1.385]], "Se": [[1.985, 1.286, 7.899], [2.84, 11.864, 2.675], [8.392, 3.507, 4.563], [0.93, 5.094, 2.77], [0.168, 1.054, 10.951], [8.101, 7.025, 9.082], [7.525, 12.79, 5.076], [13.752, 4.321, 13.174], [9.887, 5.232, 12.988], [10.275, 0.832, 6.996], [2.08, 8.319, 4.284], [2.191, 6.41, 12.554], [12.704, 8.605, 2.869], [0.903, 9.736, 0.083], [5.826, 5.524, 3.566], [6.75, 13.674, 9.034], [11.182, 9.774, 9.659], [4.981, 8.061, 6.849], [11.834, 8.108, 13.62], [13.449, 9.545, 6.417], [0.232, 9.289, 10.984], [7.79, 10.29, 7.83], [1.716, 7.679, 8.68], [3.798, 4.082, 1.069], [5.444, 0.546, 2.022], [10.805, 11.793, 5.852], [13.682, 1.816, 1.714], [11.066, 1.729, 0.036], [7.549, 3.118, 8.289], [4.018, 9.764, 11.851], [4.254, 7.94, 0.893], [10.062, 0.485, 3.097], [8.19, 7.554, 1.168], [0.352, 13.188, 5.506], [11.67, 5.252, 1.797], [11.578, 2.52, 10.639], [0.588, 3.984, 9.388], [4.124, 12.535, 6.346], [9.963, 13.183, 9.964], [13.358, 12.507, 1.918], [6.117, 11.25, 0.849], [12.47, 6.466, 10.062], [2.797, 12.615, 10.291], [12.336, 11.904, 12.794], [8.018, 1.987, 11.561], [4.922, 4.97, 8.69], [10.705, 4.637, 7.529], [7.607, 2.833, 1.043], [2.679, 4.871, 6.018], [9.669, 10.968, 2.642], [3.874, 2.198, 11.028], [5.416, 1.572, 6.22], [5.53, 13.666, 12.137], [8.886, 13.537, 14.201], [6.349, 9.385, 3.727], [5.882, 5.112, 12.696], [12.555, 2.949, 4.958]], "Te": [[2.163, 0.641, 14.251], [13.252, 6.202, 6.102], [9.578, 7.432, 5.013], [2.063, 1.326, 3.969], [13.97, 12.476, 8.909], [7.414, 10.41, 11.501]]}}, "run_times": ["melt and quench on a learned NEP in LAMMPS, and an anneal on PET-MAD-S 1.6, 6 runs (100 atoms): 1,077 to 1,268 s each on 4 vCPUs (AMD EPYC).", "r²SCAN+rVV10 relaxation in VASP, 6 runs (100 atoms): 302 to 1,131 s each on 16 vCPUs (AMD EPYC).", "r²SCAN response to a field in VASP, 4 runs (100 atoms): 936 to 2,833 s each on 16 vCPUs (AMD EPYC, Intel Xeon).", "r²SCAN+rVV10 force constants in VASP, 4 runs (100 atoms): 511 to 644 s each on 16 vCPUs (AMD EPYC).", "r²SCAN+rVV10 elastic constants in VASP, 6 runs (100 atoms): 714 to 2,853 s each on 16 vCPUs (AMD EPYC).", "HSE06 levels in VASP, 4 runs (100 atoms): 170 to 334 s each on 16 vCPUs (AMD EPYC, Intel Xeon).", "r²SCAN optical spectrum in VASP, 4 runs (100 atoms): 442 to 836 s each on 16 vCPUs (AMD EPYC)."]}